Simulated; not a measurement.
{"formula": "VWMo2", "space_group": "P4/mmm", "property": "Bader charges", "method": {"name": "r²SCAN, with Bader's analysis of the density", "program": "our DFT code", "known_error": "In our tests on over 100 crystals, our DFT code's and VASP's mean charges of an element differed by 0.01 e in the median, and by about 0.3 e at most, in perchlorates, where our DFT code's match a calculation with all the electrons."}, "notes": ["A Bader charge is not an oxidation state: in a salt it's usually smaller, and in an alloy it also counts how the atoms share the space.", "Our own script averages the atoms' charges, and gives any maximum of the density on a bond between two like atoms of a non-metal or metalloid to those atoms.", "Electrons between the atoms, as in an electride, count as an atom's unless the density has a maximum there.", "The values leave out spin–orbit coupling."], "structure": {"cell": {"a": 4.401, "c": 3.119}, "sites": [["V", "1a", 0, 0, 0], ["W", "1c", 0.5, 0.5, 0], ["Mo", "2e", 0, 0.5, 0.5]], "relaxed_in": "r²SCAN", "starting_structure": "a calculated one from the Open Quantum Materials Database"}, "values": {"mean_charges_e": {"V": 0.77, "W": -0.27, "Mo": -0.25}, "mean_basin_volumes_Å3": {"V": 10.7, "W": 16.9, "Mo": 16.4}}, "ground_state": {"method": "r²SCAN", "program": "our DFT code", "energy_above_hull_meV_per_atom": 10, "magnetic_order": "none"}, "notes_on_the_results": {"notes": ["The remaining notes are on the crystal's structure and ground state.", "The crystal lies 10 meV per atom above another structure of this formula, one from OQMD in space group Fm-3m."]}, "run_times": {"this_property": ["Our DFT code, r²SCAN single point with Bader charges (4 atoms, 3,388 k-points): 26 s on 4 vCPUs (AMD EPYC)."]}}